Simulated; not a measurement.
{"formula": "Nd3MnGaS7", "space_group": "P6_3", "property": "shifts of the vibrations at Γ with pressure", "method": {"name": "harmonic modes at Γ, from force constants by displacements in r²SCAN, in cells with 2% less and more volume, with the shape and atoms relaxed, in the same magnetic order", "program": "Our DFT code, with our own scripts for the modes and their slopes", "known_error": "We haven't tested a magnet's slopes against measurement, but in 14 insulators without moments, half of 62 measured slopes, all under 10 cm⁻¹ per GPa, were met within 0.4."}, "notes": ["A Grüneisen parameter is −d ln ν/d ln V, and a slope is that times the frequency over the bulk modulus, both at zero pressure and 0 K.", "Under 50 cm⁻¹ neither a Grüneisen parameter nor a slope counts as a value, since a small error in the forces can change them much.", "In our tests, two codes' Grüneisen parameters differed by up to 0.15 for lines above 170 cm⁻¹, and mostly by up to 0.4 for those from 90 to 150, and none under 90 was compared. For a line near 90 cm⁻¹ that pressure softens fast, they were −5.9 and −4.4.", "Polar modes are taken at their transverse frequencies.", "Our tests of these vibrations against measurement had no crystal with a partly filled 4f shell in the core.", "The remaining notes are on the crystal's structure and ground state.", "Nd is calculated as trivalent, with its 4f electrons held in the core, so their moment and levels are left out. Its PAW file is pslibrary's, regenerated with an added f projector that was set by agreement with VASP.", "r²SCAN can choose the wrong magnetic order, or give one to a crystal that really has none."], "caution": "The crystal's structure or ground state is in some doubt; see the notes after the results.", "values": {"highest_mode_slope_cm-1_per_GPa": 7.9, "highest_mode_gruneisen_parameter": 1.26, "least_gruneisen_parameter_of_modes_from_50_cm-1": 0.2, "modes": [{"frequency_cm-1": 50, "symmetry": "A", "allowed_in": "Raman and infrared", "gruneisen_parameter": null, "slope_cm-1_per_GPa": null, "kinetic_energy_and_motion": "Nd 84%"}, {"frequency_cm-1": 75, "symmetry": "E2", "allowed_in": "Raman", "gruneisen_parameter": 1.0, "slope_cm-1_per_GPa": 1.2, "kinetic_energy_and_motion": "Nd 87%"}, {"frequency_cm-1": 77, "symmetry": "E1", "allowed_in": "Raman and infrared", "gruneisen_parameter": 0.2, "slope_cm-1_per_GPa": 0.3, "kinetic_energy_and_motion": "Nd 89%"}, {"frequency_cm-1": 77, "symmetry": "B", "allowed_in": "neither Raman nor infrared", "gruneisen_parameter": 1.0, "slope_cm-1_per_GPa": 1.3, "kinetic_energy_and_motion": "Nd 91%"}, {"frequency_cm-1": 82, "symmetry": "E2", "allowed_in": "Raman", "gruneisen_parameter": 0.4, "slope_cm-1_per_GPa": 0.5, "kinetic_energy_and_motion": "Nd 68%"}, {"frequency_cm-1": 84, "symmetry": "B", "allowed_in": "neither Raman nor infrared", "gruneisen_parameter": 1.2, "slope_cm-1_per_GPa": 1.7, "kinetic_energy_and_motion": "Nd 68%, Ga 17%"}, {"frequency_cm-1": 87, "symmetry": "A", "allowed_in": "Raman and infrared", "gruneisen_parameter": 1.0, "slope_cm-1_per_GPa": 1.5, "kinetic_energy_and_motion": "Mn 62%, S 22%"}, {"frequency_cm-1": 90, "symmetry": "E1", "allowed_in": "Raman and infrared", "gruneisen_parameter": 1.6, "slope_cm-1_per_GPa": 2.3, "kinetic_energy_and_motion": "Nd 69%, Mn 19%"}, {"frequency_cm-1": 98, "symmetry": "E2", "allowed_in": "Raman", "gruneisen_parameter": 1.1, "slope_cm-1_per_GPa": 1.9, "kinetic_energy_and_motion": "Nd 72%, Ga 18%"}, {"frequency_cm-1": 112, "symmetry": "E1", "allowed_in": "Raman and infrared", "gruneisen_parameter": 0.8, "slope_cm-1_per_GPa": 1.6, "kinetic_energy_and_motion": "Ga 44%, S 29%, Nd 16%"}, {"frequency_cm-1": 115, "symmetry": "E2", "allowed_in": "Raman", "gruneisen_parameter": 1.4, "slope_cm-1_per_GPa": 2.7, "kinetic_energy_and_motion": "Mn 36%, Ga 29%, S 22%"}, {"frequency_cm-1": 128, "symmetry": "E2", "allowed_in": "Raman", "gruneisen_parameter": 1.1, "slope_cm-1_per_GPa": 2.3, "kinetic_energy_and_motion": "Mn 43%, Nd 32%, S 15%"}, {"frequency_cm-1": 133, "symmetry": "B", "allowed_in": "neither Raman nor infrared", "gruneisen_parameter": 1.3, "slope_cm-1_per_GPa": 2.9, "kinetic_energy_and_motion": "Nd 90%"}, {"frequency_cm-1": 137, "symmetry": "E1", "allowed_in": "Raman and infrared", "gruneisen_parameter": 1.1, "slope_cm-1_per_GPa": 2.4, "kinetic_energy_and_motion": "Nd 40%, S 36%, Mn 21%"}, {"frequency_cm-1": 145, "symmetry": "A", "allowed_in": "Raman and infrared", "gruneisen_parameter": 0.9, "slope_cm-1_per_GPa": 2.1, "kinetic_energy_and_motion": "Ga 35%, S 35%, Nd 24%"}, {"frequency_cm-1": 152, "symmetry": "A", "allowed_in": "Raman and infrared", "gruneisen_parameter": 0.9, "slope_cm-1_per_GPa": 2.4, "kinetic_energy_and_motion": "S 46%, Nd 33%, Mn 18%; stretches Mn–S"}, {"frequency_cm-1": 163, "symmetry": "B", "allowed_in": "neither Raman nor infrared", "gruneisen_parameter": 1.0, "slope_cm-1_per_GPa": 2.6, "kinetic_energy_and_motion": "Ga 34%, S 25%, Mn 23%"}, {"frequency_cm-1": 167, "symmetry": "A", "allowed_in": "Raman and infrared", "gruneisen_parameter": 0.8, "slope_cm-1_per_GPa": 2.1, "kinetic_energy_and_motion": "Nd 69%, S 27%"}, {"frequency_cm-1": 175, "symmetry": "E1", "allowed_in": "Raman and infrared", "gruneisen_parameter": 0.58, "slope_cm-1_per_GPa": 1.7, "kinetic_energy_and_motion": "S 89%"}, {"frequency_cm-1": 180, "symmetry": "B", "allowed_in": "neither Raman nor infrared", "gruneisen_parameter": 0.95, "slope_cm-1_per_GPa": 2.8, "kinetic_energy_and_motion": "Mn 45%, S 27%, Nd 16%"}, {"frequency_cm-1": 187, "symmetry": "B", "allowed_in": "neither Raman nor infrared", "gruneisen_parameter": 1.63, "slope_cm-1_per_GPa": 5.0, "kinetic_energy_and_motion": "S 87%; turns GaS₄ groups"}, {"frequency_cm-1": 188, "symmetry": "E2", "allowed_in": "Raman", "gruneisen_parameter": 0.45, "slope_cm-1_per_GPa": 1.4, "kinetic_energy_and_motion": "S 88%; stretches Mn–S"}, {"frequency_cm-1": 199, "symmetry": "A", "allowed_in": "Raman and infrared", "gruneisen_parameter": 1.57, "slope_cm-1_per_GPa": 5.1, "kinetic_energy_and_motion": "S 84%; turns GaS₄ groups"}, {"frequency_cm-1": 201, "symmetry": "E2", "allowed_in": "Raman", "gruneisen_parameter": 1.35, "slope_cm-1_per_GPa": 4.5, "kinetic_energy_and_motion": "S 87%"}, {"frequency_cm-1": 202, "symmetry": "E1", "allowed_in": "Raman and infrared", "gruneisen_parameter": 0.76, "slope_cm-1_per_GPa": 2.5, "kinetic_energy_and_motion": "S 69%, Mn 22%; stretches Mn–S"}, {"frequency_cm-1": 217, "symmetry": "E1", "allowed_in": "Raman and infrared", "gruneisen_parameter": 1.37, "slope_cm-1_per_GPa": 4.9, "kinetic_energy_and_motion": "S 90%"}, {"frequency_cm-1": 217, "symmetry": "A", "allowed_in": "Raman and infrared", "gruneisen_parameter": 2.38, "slope_cm-1_per_GPa": 8.6, "kinetic_energy_and_motion": "S 89%"}, {"frequency_cm-1": 224, "symmetry": "E2", "allowed_in": "Raman", "gruneisen_parameter": 0.86, "slope_cm-1_per_GPa": 3.2, "kinetic_energy_and_motion": "S 96%"}, {"frequency_cm-1": 231, "symmetry": "E2", "allowed_in": "Raman", "gruneisen_parameter": 1.27, "slope_cm-1_per_GPa": 4.9, "kinetic_energy_and_motion": "S 93%"}, {"frequency_cm-1": 233, "symmetry": "E1", "allowed_in": "Raman and infrared", "gruneisen_parameter": 1.38, "slope_cm-1_per_GPa": 5.3, "kinetic_energy_and_motion": "S 88%"}, {"frequency_cm-1": 240, "symmetry": "B", "allowed_in": "neither Raman nor infrared", "gruneisen_parameter": 2.13, "slope_cm-1_per_GPa": 8.4, "kinetic_energy_and_motion": "S 96%"}, {"frequency_cm-1": 241, "symmetry": "A", "allowed_in": "Raman and infrared", "gruneisen_parameter": 1.16, "slope_cm-1_per_GPa": 4.6, "kinetic_energy_and_motion": "S 83%; bends GaS₄ groups"}, {"frequency_cm-1": 250, "symmetry": "B", "allowed_in": "neither Raman nor infrared", "gruneisen_parameter": 0.88, "slope_cm-1_per_GPa": 3.6, "kinetic_energy_and_motion": "S 84%; stretches Mn–S"}, {"frequency_cm-1": 253, "symmetry": "E1", "allowed_in": "Raman and infrared", "gruneisen_parameter": 1.61, "slope_cm-1_per_GPa": 6.7, "kinetic_energy_and_motion": "S 90%"}, {"frequency_cm-1": 255, "symmetry": "E2", "allowed_in": "Raman", "gruneisen_parameter": 1.52, "slope_cm-1_per_GPa": 6.4, "kinetic_energy_and_motion": "S 92%"}, {"frequency_cm-1": 260, "symmetry": "B", "allowed_in": "neither Raman nor infrared", "gruneisen_parameter": 0.95, "slope_cm-1_per_GPa": 4.1, "kinetic_energy_and_motion": "S 89%; stretches Mn–S"}, {"frequency_cm-1": 273, "symmetry": "A", "allowed_in": "Raman and infrared", "gruneisen_parameter": 0.3, "slope_cm-1_per_GPa": 1.4, "kinetic_energy_and_motion": "S 95%; stretches Mn–S"}, {"frequency_cm-1": 276, "symmetry": "E2", "allowed_in": "Raman", "gruneisen_parameter": 1.38, "slope_cm-1_per_GPa": 6.3, "kinetic_energy_and_motion": "S 98%"}, {"frequency_cm-1": 278, "symmetry": "B", "allowed_in": "neither Raman nor infrared", "gruneisen_parameter": 0.62, "slope_cm-1_per_GPa": 2.8, "kinetic_energy_and_motion": "S 93%"}, {"frequency_cm-1": 292, "symmetry": "E1", "allowed_in": "Raman and infrared", "gruneisen_parameter": 1.24, "slope_cm-1_per_GPa": 6.0, "kinetic_energy_and_motion": "S 90%"}, {"frequency_cm-1": 339, "symmetry": "E1", "allowed_in": "Raman and infrared", "gruneisen_parameter": 0.74, "slope_cm-1_per_GPa": 4.2, "kinetic_energy_and_motion": "S 77%, Ga 22%; stretches Ga–S antisymmetrically"}, {"frequency_cm-1": 344, "symmetry": "A", "allowed_in": "Raman and infrared", "gruneisen_parameter": 0.63, "slope_cm-1_per_GPa": 3.6, "kinetic_energy_and_motion": "S 98%; stretches Ga–S symmetrically"}, {"frequency_cm-1": 346, "symmetry": "B", "allowed_in": "neither Raman nor infrared", "gruneisen_parameter": 0.58, "slope_cm-1_per_GPa": 3.3, "kinetic_energy_and_motion": "S 97%; stretches Ga–S symmetrically"}, {"frequency_cm-1": 349, "symmetry": "E2", "allowed_in": "Raman", "gruneisen_parameter": 0.7, "slope_cm-1_per_GPa": 4.0, "kinetic_energy_and_motion": "S 73%, Ga 26%; stretches Ga–S antisymmetrically"}, {"frequency_cm-1": 381, "symmetry": "A", "allowed_in": "Raman and infrared", "gruneisen_parameter": 1.28, "slope_cm-1_per_GPa": 8.0, "kinetic_energy_and_motion": "S 79%, Ga 21%; stretches Ga–S antisymmetrically"}, {"frequency_cm-1": 382, "symmetry": "B", "allowed_in": "neither Raman nor infrared", "gruneisen_parameter": 1.26, "slope_cm-1_per_GPa": 7.9, "kinetic_energy_and_motion": "S 78%, Ga 22%; stretches Ga–S antisymmetrically"}], "bulk_modulus_GPa": 61, "percent_change_of_axes_for_1_percent_of_volume": {"a": 0.25, "c": 0.5}}, "structure": {"cell": {"a": 10.011, "c": 6.154}, "sites": [["Nd", "6c", 0.1483, 0.3772, 0], ["Mn", "2a", 0, 0, 0.3019], ["Ga", "2b", "1/3", "2/3", 0.4212], ["S", "2b", "1/3", "2/3", 0.7854], ["S", "6c", 0.0963, 0.2375, 0.5658], ["S", "6c", 0.0953, 0.5754, 0.2711]], "relaxed_in": "r²SCAN", "starting_structure": "a calculated one from the Materials Project"}, "ground_state": {"method": "r²SCAN", "program": "our DFT code", "energy_above_hull_meV_per_atom": 0, "magnetic_order_without_4f_moments": "antiferromagnetic"}, "notes_on_the_results": {"notes": ["A separate calculation of its harmonic spectrum, by frozen waves, found no imaginary mode at its own wavevectors.", "The remaining notes are on the crystal's structure and ground state.", "Without a U, the gap in r²SCAN of a compound with moments on an open d shell can be several times too narrow."]}, "run_times": {"this_property": ["Our DFT code, r²SCAN relaxation in a fixed cell, 7 runs (24 atoms, 96 k-points, spin-polarised): from 42 s (1 step) to 2.2 min (5 steps) on 16 vCPUs, summing to 11 min.", "Our DFT code, r²SCAN finite-difference Γ-point phonons with their ground state, 3 runs (24 atoms, 45 k-points, spin-polarised): 34 to 56 min each on 16 vCPUs (Intel Xeon), summing to 2.2 h.", "Together these used 38 vCPU-hours."]}}